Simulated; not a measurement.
{"formula": "Rb2CoF4", "space_group": "I4/mmm", "property": "electric field gradients and quadrupole couplings", "method": {"name": "r²SCAN+U (U = 2.3 eV on Co)", "program": "dft", "known_error": "In our tests on 74 crystals, none a known magnet or with a U, 83 quadrupole couplings lay typically 10% from the measured ones, but small ones can be far off, and in four salts with nearly degenerate d orbitals Fe's Mössbauer splittings were mostly 1.6 to 3 times too large."}, "notes": ["The gradients are for atoms at rest. Vzz is the tensor's principal value of largest size. A coupling is the size of eQVzz/h, for the isotope's tabulated quadrupole moment Q (Stone, IAEA, INDC(NDS)-0833, 2021). A site's number counts its element's sites in the structure's order.", "The gradients are those of the magnetic state, whose order, uneven filling of the orbitals or slight distortion can give a site a gradient or an asymmetry that the structure's symmetry forbids. Where it makes a site's atoms differ, the largest is given. An NQR line leaves out the hyperfine field of that order, which would split it.", "The remaining notes are on the crystal's structure and ground state.", "In our tests on five chlorides and bromides, the gap in r²SCAN with a U was up to 1.5 eV too narrow. We have tested no fluoride, whose gap may be several eV too narrow.", "r²SCAN+U can choose the wrong magnetic order, or give one to a crystal that really has none."], "caution": "The crystal's structure or ground state is in some doubt; see the notes after the results.", "structure": {"cell": {"a": 4.137, "c": 13.717}, "sites": [["Rb", "4e", 0, 0, 0.3539], ["Co", "2a", 0, 0, 0], ["F", "4c", 0, 0.5, 0], ["F", "4e", 0, 0, 0.148]], "relaxed_in": "r²SCAN+U (U = 2.3 eV on Co)", "starting_structure": "a calculated one from the Materials Project"}, "values": {"sites": {"Rb": {"Vzz_1e21_V_per_m2": -0.45, "asymmetry": 0.2, "isotope": "87Rb", "quadrupole_coupling_size_MHz": 1.45, "highest_NQR_line_MHz": 0.73}, "Co": {"Vzz_1e21_V_per_m2": 9.34, "asymmetry": 0.38, "Vzz_axis": "at 57° to its shortest bond (to F)", "isotope": "59Co", "quadrupole_coupling_size_MHz": 94.8, "highest_NQR_line_MHz": 20.0}, "F1": {"Vzz_1e21_V_per_m2": 8.78, "asymmetry": 0.14}, "F2": {"Vzz_1e21_V_per_m2": 5.06, "asymmetry": 0.2}}}, "ground_state": {"method": "r²SCAN+U", "program": "dft", "energy_above_hull_meV_per_atom": 0, "magnetic_order": "antiferromagnetic"}, "notes_on_the_results": {"notes": ["By Löwdin's projections, Co's d orbitals hold 7.20 electrons, and dxy + dx²−y² − (dxz + dyz)/2 − dz² is +0.35, with z along the axis of Vzz. These counts move charge from anions to cations, so they compare only between sites with like neighbours, and to about 0.03 electron. A positive imbalance makes Vzz more positive, but uneven p orbitals, which aren't counted, often outweigh it.", "The remaining notes are on the crystal's structure and ground state.", "The electrons with a U may settle in several states, and this is the lowest that a search found in this cell."]}, "run_times": {"this_property": ["r²SCAN+U single point with electric field gradients (14 atoms, 160 k-points, spin-polarised): 27 s on 16 vCPUs (AMD EPYC).", "r²SCAN+U single point (14 atoms, 160 k-points, spin-polarised): 31 s on 16 vCPUs (AMD EPYC).", "Together these used 15 vCPU-minutes."]}}